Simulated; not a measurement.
{"property": "how strain changes a hop's barrier", "host": "bcc Ta", "formula": "Ta", "defect": "a vacancy of Ta", "symbol": "v_Ta", "method": "Plane-wave PAW DFT, in a supercell of 128 sites with 4×4×4 k-points, Methfessel–Paxton smearing of 0.2 eV and the defect's own symmetry, at 0 K and without vibrations, dispersion or spin–orbit coupling. The hop is a nearest neighbour's into the vacancy, and no other path was searched. PBEsol relaxed the atoms to 0.005 eV/Å without strain, and to 0.01 at each strain of the series. The saddle, to twice those forces, came from a minimum-mode search on 2×2×2 k-points that tested its curvature and order once but not its ends, and was mostly followed by relaxations across that mode and our own Newton steps along it. r²SCAN and RPBE each moved the atoms again, without strain. Each method has its own lattice and elastic constants, and its cutoff's middle is 390 eV in PBEsol, 450 eV in r²SCAN and 390 eV in RPBE. Each relaxed cell was searched for lower electronic states of that symmetry. A strained one starts from the unstrained structure and magnetic order, so another form may come lower under strain. Dipoles come from the stress less the perfect supercell's, averaged over the defect's own symmetry.", "known_error": "This kind missed its check against measurements. The main methods missed five measured migration volumes, all small and four of them in metals, by 93% of their mean size on average, and one in its sign. PBEsol came within 15% on average of ten activation volumes of diffusion in Cu, Ag, Au and Al, but those are mostly the vacancy's formation. Five interstitials' anisotropies at rest in bcc metals came within 4% on average, though four were measured only as one range. No compound or saddle's anisotropy was checked. The k-mesh suits the barrier and the migration volume, in which its error mostly cancels, but is coarse for each state's own relaxation volume and dipole. ", "definitions": "Strain and stress are positive in tension. The conventional cell's a lies along x and its b in the plane of x and y, and tensors are listed as xx, yy, zz, yz, xz and xy. The elastic dipole is minus the formation energy's slope in the strain, with the atoms' chemical potentials fixed. The relaxation volume is that energy's slope in the pressure, where 1 Å³ is 6.24 meV/GPa. It's the crystal's change of volume at a fixed number of sites. An atom's listed neighbours are only its nearest, and may leave out bonds that are over about a tenth longer. So these volumes and the series leave out the new site that a vacancy's atom may take elsewhere, which its formation volume and enthalpy would include. The barrier is the saddle's energy over the lowest form's, which needn't lie beside it, and leaves out the defect's formation. The migration dipole is the saddle's less the mean over the lowest form's orientations, and a positive migration volume means that pressure raises the barrier. Under biaxial strain the crystal is a film on the named plane with a free face, and under uniaxial stress a bar along the named direction with free sides, both by linear elasticity. Slopes are for the printed orientation under each equivalent plane or direction. The series takes at each sign the one that lowers the energy most, as if the defect could turn, and does so for the form and the saddle separately, so it gives the easiest copy of this hop, which needn't be enough for long-range travel. The barrier's slopes hold only while a strain splits the lowest form's orientations by less than kT.", "notes": [], "host_crystal": {"space_group": "Im-3m", "a_b_c_Å": {"PBEsol": [3.281, 3.281, 3.281], "r²SCAN": [3.304, 3.304, 3.304], "RPBE": [3.339, 3.339, 3.339]}, "volume_per_atom_Å3": {"PBEsol": 17.65, "r²SCAN": 18.04, "RPBE": 18.61}, "bulk_modulus_GPa": {"PBEsol": 206, "r²SCAN": 201, "RPBE": 186}, "elastic_constants_in_PBEsol_GPa": {"C11": 286, "C12": 166, "C44": 77}}, "lowest_form": {"structure_in_PBEsol": {"point_group_within_0.04_Å": "m-3m", "in_words": "A site of Ta, which in the perfect crystal has 8 neighbours at a mean 2.84 Å, is empty, with 8 Ta at 2.69 Å from its middle.", "nearest_atoms_Å": ["Ta 1.55 1.55 -1.55", "Ta -1.55 -1.55 1.55", "Ta -1.55 -1.55 -1.55", "Ta -1.55 1.55 -1.55", "Ta 1.55 1.55 1.55", "Ta 1.55 -1.55 -1.55", "Ta 1.55 -1.55 1.55", "Ta -1.55 1.55 1.55"]}, "elastic_dipole_eV": {"PBEsol": [-10.0, -10.0, -10.0, 0.0, 0.0, 0.0], "r²SCAN": [-10.1, -10.1, -10.1, 0.0, 0.0, 0.0], "RPBE": [-9.4, -9.4, -9.4, 0.0, 0.0, 0.0]}, "relaxation_volume_Å3": {"PBEsol": -7.8, "r²SCAN": -8.1, "RPBE": -8.1}}, "saddle": {"structure_in_PBEsol": {"point_group_within_0.04_Å": "-3m", "in_words": "One Ta lies between the sites, with 6 Ta at 2.78 Å. A site of Ta, which in the perfect crystal has 8 neighbours at a mean 2.84 Å, is empty, with 4 Ta at 2.70 Å and 3 Ta at 2.88 Å from its middle. A site of Ta, which in the perfect crystal has 8 neighbours at a mean 2.84 Å, is empty, with 4 Ta at 2.70 to 2.71 Å and 3 Ta at 2.88 Å from its middle.", "nearest_atoms_Å": ["Ta 0.00 0.00 0.00", "Ta -2.37 -2.37 -0.75", "Ta 2.37 -0.75 -2.37", "Ta 2.37 2.37 0.75", "Ta 0.75 -2.37 2.37", "Ta -0.75 2.37 -2.37", "Ta -2.37 0.75 2.37", "Ta -2.38 -2.38 2.38", "Ta 2.38 2.38 -2.38", "Ta 2.53 -0.82 0.82", "Ta -2.53 0.82 -0.82", "Ta -0.82 2.53 0.82", "Ta 0.82 0.82 2.53", "Ta 0.82 -2.53 -0.82", "Ta -0.82 -0.82 -2.53"]}, "Bader_charges_and_volumes_in_PBEsol": "Ta +0.02 e and 20.5 Å³", "elastic_dipole_eV": {"PBEsol": [-9.5, -9.5, -9.5, 2.3, 2.3, -2.3], "r²SCAN": [-9.8, -9.8, -9.8, 1.8, 1.8, -1.8], "RPBE": [-8.8, -8.8, -8.8, 1.8, 1.8, -1.8]}, "relaxation_volume_Å3": {"PBEsol": -7.4, "r²SCAN": -7.8, "RPBE": -7.6}}, "hop": {"largest_moves_between_its_ends": "Ta by (-1.6, -1.6, 1.6) Å", "barrier_eV": {"PBEsol": 0.72, "r²SCAN": 0.81, "RPBE": 0.71}, "migration_dipole_eV": {"PBEsol": [0.5, 0.5, 0.5, 2.3, 2.3, -2.3], "r²SCAN": [0.3, 0.3, 0.3, 1.8, 1.8, -1.8], "RPBE": [0.6, 0.6, 0.6, 1.8, 1.8, -1.8]}, "migration_volume_Å3": {"PBEsol": 0.4, "r²SCAN": 0.3, "RPBE": 0.5}, "slopes_of_the_barrier": {"meV_per_%_of_biaxial_strain": {"(1 1 0), (1 0 -1), (0 1 -1)": {"PBEsol": -50, "r²SCAN": -39, "RPBE": -43}, "(1 -1 0), (1 0 1), (0 1 1)": {"PBEsol": 42, "r²SCAN": 33, "RPBE": 31}}, "meV_per_%_of_strain_under_uniaxial_stress": {"[1 0 0], [0 1 0], [0 0 1]": {"PBEsol": -1, "r²SCAN": -1, "RPBE": -1}}}, "classical_rates_with_an_assumed_prefactor_of_1e13_per_s": {"at_400_°C": {"log10_of_hops_per_s": {"PBEsol": 7.6, "r²SCAN": 7.0, "RPBE": 7.7}, "factor_at_1_GPa_of_pressure": {"PBEsol": 0.96, "r²SCAN": 0.97, "RPBE": 0.95}, "range_of_the_methods_in_decades": 0.7}}}, "agreement_of_the_methods": "Each of the defect's volumes and slopes has 3 methods. Of the 4 that aren't close to zero, they agree on every sign, and their range is a median 14% of the largest size.", "series_in_PBEsol": {"hydrostatic_pressure": {"volume_change_%": [-1.5, 0.0, 1.5], "pressure_GPa": [3.18, 0.0, -3.0], "lowest_form": {"mean_distance_from_an_empty_site_of_Ta_to_its_neighbours_Å": [2.67, 2.689, 2.71]}, "saddle": {"mean_distance_from_an_empty_site_of_Ta_to_its_neighbours_less_any_that_has_left_its_site_Å": [2.758, 2.776, 2.793]}, "barrier_eV": [0.728, 0.722, 0.714]}, "biaxial_strain_on_(1 1 0)_unless_another_is_named": {"strain_%": [-2.0, -1.0, 0.0, 1.0, 2.0], "stress_GPa": [-6.45, -3.11, 0.0, 2.81, 5.25], "volume_change_per_unit_strain": 0.96, "lowest_form": {"mean_distance_from_an_empty_site_of_Ta_to_its_neighbours_Å": [2.66, 2.675, 2.689, 2.7, 2.71]}, "saddle": {"plane": ["(1 -1 0)", "(1 -1 0)", null, "(1 1 0)", "(1 1 0)"], "mean_distance_from_an_empty_site_of_Ta_to_its_neighbours_less_any_that_has_left_its_site_Å": [2.762, 2.769, 2.776, 2.792, 2.808]}, "barrier_eV": [0.635, 0.679, 0.722, 0.662, 0.589]}, "uniaxial_stress_along_[1 0 0]_unless_another_is_named": {"strain_%": [-1.0, 0.0, 1.0], "stress_GPa": [-1.66, 0.0, 1.61], "volume_change_per_unit_strain": 0.26, "lowest_form": {"mean_distance_from_an_empty_site_of_Ta_to_its_neighbours_Å": [2.685, 2.689, 2.692]}, "saddle": {"mean_distance_from_an_empty_site_of_Ta_to_its_neighbours_less_any_that_has_left_its_site_Å": [2.772, 2.776, 2.779]}, "barrier_eV": [0.72, 0.722, 0.718]}}, "run_times": ["PBEsol relaxation and search for lower states of the perfect supercell, in the DFT code (128 atoms): 106 s on 32 vCPUs (AMD EPYC).", "PBEsol relaxation and search for lower states, in the DFT code (127 atoms): 410 s on 32 vCPUs (AMD EPYC).", "PBEsol relaxations and searches for lower states under strain of the perfect supercell, in the DFT code, 4 runs (128 atoms): 295 to 875 s each on 32 vCPUs (AMD EPYC).", "PBEsol relaxations and searches for lower states under strain, in the DFT code, 3 runs (127 atoms): 740 to 1,459 s each on 32 vCPUs (AMD EPYC).", "PBEsol saddle search, in the DFT code (127 atoms): 754 s on 32 vCPUs (AMD EPYC).", "PBEsol saddle search and search for lower states, in the DFT code (127 atoms): 548 s on 32 vCPUs (AMD EPYC).", "PBEsol saddle searches and searches for lower states under strain, in the DFT code, 3 runs (127 atoms): 1,000 to 2,068 s each on 32 vCPUs (AMD EPYC).", "r²SCAN relaxation and search for lower states of the perfect supercell, in the DFT code (128 atoms): 153 s on 32 vCPUs (AMD EPYC).", "r²SCAN relaxation and search for lower states, in the DFT code (127 atoms): 687 s on 32 vCPUs (AMD EPYC).", "r²SCAN saddle search and search for lower states, in the DFT code (127 atoms): 1,084 s on 32 vCPUs (AMD EPYC).", "RPBE relaxation and search for lower states of the perfect supercell, in the DFT code (128 atoms): 99 s on 32 vCPUs (AMD EPYC).", "RPBE relaxation and search for lower states, in the DFT code (127 atoms): 408 s on 32 vCPUs (AMD EPYC).", "RPBE saddle search and search for lower states, in the DFT code (127 atoms): 502 s on 32 vCPUs (AMD EPYC)."]}